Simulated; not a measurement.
{"formula": "La4NiIn", "space_group": "C2/c", "property": "plasma frequency and Fermi velocity", "method": {"name": "r²SCAN", "program": "The DFT code and BoltzTraP2 26.3.1", "known_error": "In our tests on 28 metals, its plasma frequencies missed the measured ones by 13% in the median and were mostly too high, most of all in the magnets Fe and FeSn, at 1.7 and 2.6 times the measured."}, "notes": ["BoltzTraP2 interpolated the bands from 9313 irreducible k-points. The sums over the Fermi surface are at 300 K, without spin–orbit coupling. The plasma frequency is Drude's, unscreened. All electrons are taken to have one mean free path λ, which isn't calculated. Correlations that make electrons heavier are left out."], "values": {"plasma_frequency_eV": 2.14, "rms_fermi_velocity_1e5_m_per_s": 2.63, "resistivity_times_mean_free_path_1e-16_ohm_m2": 30.5, "lowest_plasma_frequency_eV": 2.05, "highest_plasma_frequency_eV": 2.25, "resistivity_times_mean_free_path_along_best_axis_1e-16_ohm_m2": 27.6, "resistivity_times_mean_free_path_along_worst_axis_1e-16_ohm_m2": 33.5}, "structure": {"cell": {"a": 8.987, "b": 14.616, "c": 6.285, "beta": 116.13}, "sites": [["La", "8f", 0.1164, 0.1908, 0.0777], ["La", "8f", 0.2399, 0.4306, 0.3523], ["Ni", "4e", 0, 1.005, 0.25], ["In", "4e", 0, 0.6166, 0.25]], "relaxed_in": "r²SCAN", "starting_structure": "a calculated one from the Alexandria database"}, "ground_state": {"method": "r²SCAN", "program": "dft", "energy_above_hull_meV_per_atom": 74, "magnetic_order": "none"}, "notes_on_the_results": {"notes": ["The plasma frequency is 2.25 eV at 5° from c, 2.10 along b and 2.05 at 5° from the normal to the bc plane, with a root mean square of 2.14. On their own k-mesh, these sums have 0.78 states per eV and atom at the Fermi level.", "The resistivity times λ is 27.6 × 10⁻¹⁶ Ω m² at 12° from c, 31.0 along b and 33.5 at 12° from the normal to the bc plane, with a harmonic mean of 30.5.", "The remaining notes are on the crystal's structure and ground state.", "Another structure of this formula, one from Alexandria in space group P2_1/m, lies 32 meV per atom below the crystal."]}, "run_times": {"this_property": ["r²SCAN single point with band energies, 19 runs (12 atoms, 144 k-points): from 33 s (bands at 63 k-points) to 5.2 min (bands at 1,330 k-points) on 16 vCPUs (Intel Xeon), summing to 38 min.", "BoltzTraP2, band interpolation and Boltzmann transport, 4 runs (12 atoms, 8 bands): from 3 s (63 irreducible k-points) to 7 s (1,177 irreducible k-points) on 4 vCPUs (AMD EPYC), summing to 17 s.", "BoltzTraP2, band interpolation and Boltzmann transport, 2 runs (12 atoms, 8 bands): 26 s (3,371 irreducible k-points) and 3.4 min (9,313 irreducible k-points) on 32 vCPUs.", "Together these used 12 vCPU-hours."]}}